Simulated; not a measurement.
{"formula": "TiGe", "space_group": "Pnma", "property": "surface energy and work function", "of": {"face": "(1 0 0)", "termination": "Ge, with Ti at 0.85 Å beneath it as cut"}, "method": {"name": "r²SCAN on a slab", "program": "dft", "known_error": "In our r²SCAN tests, work functions were 0.2 eV too low on average and up to 0.7 (37 faces of 16 crystals), and five elements' mean surface energies within 21% of measurement; compounds' are untested."}, "notes": ["The surface stress is rough: in our test on one face of a metal, it went from 0.8 to 1.9 N/m with the mesh and the thickness.", "The cut breaks 31.5 Ti–Ge (2.63 to 2.91 Å), 10.5 Ge–Ge (2.57 Å) and 10.5 Ti–Ti (3.31 Å) bonds per nm², for the two new faces together.", "The slab is bare and stoichiometric. A learned potential (PET-OMat) chose its cut and starting positions, from which r²SCAN relaxed it. A reconstruction may have been missed, and no other thickness was tried."], "structure": {"cell": {"a": 6.689, "b": 3.732, "c": 5.108}, "sites": [["Ti", "4c", 0.1772, 0.25, 0.1341], ["Ge", "4c", 0.0503, 0.25, 0.6594]], "relaxed_in": "r²SCAN", "starting_structure": "a calculated one, made by putting other elements into a structure from the Materials Project or the Crystallography Open Database and relaxing it with the learned potential PET-OMat", "slab": {"atoms": 16, "thickness_A": 13.4, "surface_cell": {"a": 3.73, "b": 5.11, "gamma": 90.0}}}, "values": {"surface_energy_J_per_m2": 2.12, "work_function_eV": 4.84, "tensile_surface_stress_averaged_over_directions_N_per_m": 2.4, "outer_atoms_move_out_from_slab_middle_A": {"Ge": 0.0}}, "ground_state": {"method": "r²SCAN", "program": "dft", "energy_above_hull_meV_per_atom": 35, "magnetic_order": "none"}, "notes_on_the_results": {"notes": ["Another cut of this face gives 2.0 J/m²."]}, "run_times": {"this_property": ["The learned potential PET-OMat, first guess at the structure, which DFT may not use (8 atoms): 12 s on 4 vCPUs (AMD EPYC).", "The learned potential PET-OMat, screening and relaxations of candidate slabs, 3 runs (at most 112 atoms): from 23 s (1 face) to 2.6 min (14 faces) on 16 vCPUs, summing to 3.5 min.", "r²SCAN relaxation in a fixed cell (40 atoms, 32 k-points, cell with vacuum, 5 steps): 4 s on one H100 GPU.", "r²SCAN single point (40 atoms, 66 k-points, cell with vacuum): 4 s on one H100 GPU.", "r²SCAN single point (8 atoms, 1,782 k-points): 38 s on 4 vCPUs (Intel Xeon 6975P-C).", "r²SCAN relaxation in a fixed cell, 3 runs (cell with vacuum, 5 steps): from 27 s to 35 s (both of those: 16 atoms, 80 k-points) on 16 vCPUs (Intel Xeon), summing to 97 s.", "r²SCAN single point, 4 runs: from 14 s (8 atoms, 1,650 k-points) to 43 s (24 atoms, 135 k-points, cell with vacuum) on 16 vCPUs (Intel Xeon), summing to 1.7 min.", "r²SCAN single point (8 atoms, 1,755 k-points): 31 s on 4 vCPUs (Intel Xeon 6975P-C).", "Together these used 1.9 vCPU-hours and 8 s of an H100.", "These runs were for 4 cuts of its faces together."]}}